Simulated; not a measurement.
{"formula": "VNi2Pd", "space_group": "I4/mmm", "property": "optical response and colour of a metal", "method": {"name": "r²SCAN", "program": "dft", "known_error": "In our tests on 21 metals, its reflectance near 633 nm missed the measured one by 4 percentage points in the median, but by 19 to 28 in copper, TiN and AuAl₂, and in an earlier test by 38 in VN."}, "notes": ["The spectrum is that of independent particles, without local fields or spin–orbit coupling. The free electrons' damping isn't calculated, but taken as 0.1 eV. The transitions between bands are smeared by 0.1 eV, and their lifetimes, which would smooth peaks and dips, are left out.", "A reflectance is a flat surface's at normal incidence, and the colour is that of its mirror reflection in daylight. They and ε are means over polarisations. The film is free-standing and has that mean ε, and the sunlight is AM1.5G. The sphere is far smaller than the wavelength, and a value for a range is a mean over photon energy.", "These are the figures of the magnetic order that is given, and can change much with that order. The plasma energy and colour can be far off if the moments are false.", "The lowest plasmon is taken as the first energy at which ε₁ rises through zero with an ε₂ under 2, or under 5 if that zero is sharp. The strongest peak of energy loss can lie far higher. Over 8 eV ε₁ often grazes zero, so the plasmon can be many eV wide, and another zero could have counted. Its energy hasn't been tested against measurement.", "The remaining notes are on the crystal's structure and ground state.", "r²SCAN can give a metal moments that are too large, or that the real one lacks, and can choose the wrong order."], "structure": {"cell": {"a": 3.641, "c": 7.302}, "sites": [["V", "2a", 0, 0, 0], ["Ni", "4d", 0, 0.5, 0.25], ["Pd", "2b", 0, 0, 0.5]], "relaxed_in": "r²SCAN", "starting_structure": "a calculated one from the Alexandria database"}, "values": {"unscreened_plasma_energy_of_free_electrons_eV": 3.91, "least_unscreened_plasma_energy_over_polarisations_eV": 3.39, "polarisation_of_plasmon_and_onset": "across c", "lowest_plasmon_eV": 10.9, "interband_onset_eV": null, "reflectance_percent": {"450 nm": 72, "550 nm": 69, "633 nm": 68, "650 nm": 68}, "permittivity_at_633_nm": {"ε1": -0.64, "ε2": 54}, "interband_ε2": {"0.5 eV": 38, "0.75 eV": 50, "1 eV": 48, "1.25 eV": 55, "1.5 eV": 45, "2 eV": 53, "3 eV": 19, "5 eV": 5.9}, "plasmonic_quality_−ε1/ε2_at_633_nm": 0.01, "colour_CIELAB": {"L*": 87, "a*": 0, "b*": -2, "C*": 2}, "sunlight_absorbed_by_an_opaque_piece_percent": 33, "daylight_through_a_10_nm_film_percent": 8, "width_of_hyperbolic_range_eV": 0.0, "absorption_of_a_small_sphere_in_water_um2_per_um3": {"400 to 700 nm": 7.1, "700 to 1350 nm": 2.5}, "mean_interband_ε2_from_800_to_2500_nm": 49}, "ground_state": {"method": "r²SCAN", "program": "dft", "energy_above_hull_meV_per_atom": 69, "magnetic_order": "antiferromagnetic"}, "notes_on_the_results": {"notes": ["The free electrons' plasma energy is 3.91 eV (4.1 across c and 3.4 along c). The plasmon is given for light polarised across c, where the crystal conducts best. That polarisation's ε₁ first rises through zero at 0.54 eV, but with an ε₂ of 49 that is too damped to count as a plasmon. The lowest zero that is sharp, or has little loss, is the plasmon at 10.90 eV.", "Up to 8 eV, the mean ε₂ of the transitions between bands has local peaks of 55 at 1.2 eV and 54 at 1.9 eV. For light polarised across c, the ε₂ of the transitions between bands is already over 1 at 0.3 eV, the lowest energy that is looked at, so no onset is given. A clear window, in which it stays under 1 just above the plasmon, is looked for only where the plasmon lies under 5 eV.", "At 633 nm, by axis, ε is −2.1 + 50i across c and 2.3 + 62i along c.", "The absorption of a small sphere of it in water has no strong, clear peak between 0.5 and 5 eV, but rises to 89 μm² per μm³ by 5 eV. The sphere's plasmon needs ε₁ near −3.5 and a small ε₂.", "From 0.40 eV to 0.55 eV, ε₁ is negative for one polarisation and positive for another. But to count as hyperbolic it has to be larger in size than ε₂ in both, and no such range is 0.05 eV wide. Within that stretch it comes nearest at 0.48 eV, where ε is −16 + 53i across c and 22 + 47i along c."]}, "run_times": {"this_property": ["r²SCAN single point with independent-particle optics (8 atoms, 2,400 k-points, 1,200-point k-mesh for the optics, 141 bands, k·p interpolation between the k-points, spin-polarised): 2.1 min on 16 vCPUs (AMD EPYC)."]}}